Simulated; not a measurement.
{"formula": "V3Sn", "space_group": "Pm-3n", "property": "surface energy and work function", "of": {"face": "(1 0 0)", "terminations": ["V, with V2Sn at 1.26 Å beneath it as cut", "V2Sn, with V at 1.26 Å beneath it as cut"]}, "method": {"name": "r²SCAN on a slab", "program": "dft", "known_error": "In our r²SCAN tests on four faces of Fe and Ni, work functions were 0.25 to 1.0 eV too low, and Fe's mean surface energy matched measurement; other magnets' are untested."}, "notes": ["The slab was started in the crystal's magnetic order, and no other was tried at the face.", "The surface stress is rough: in our test on one face of a metal, it went from 0.8 to 1.9 N/m with the mesh and the thickness.", "The moments are sizes, for each element's outermost atoms, however deep those lie. Each is within a sphere whose radius is about 0.4 of its atom's shortest bond, so a change in that bond at the face changes the value by that alone.", "The cut breaks 35.6 V–V (2.51 to 3.16 Å) and 23.7 V–Sn (2.79 to 2.83 Å) bonds per nm², for the two new faces together.", "The slab's two sides differ, so its energy and stress are their means, and any pair of numbers is in the order of the terminations.", "The slab is bare and stoichiometric. A learned potential (PET-OMat) chose its cut and starting positions, from which r²SCAN relaxed it, with its middle held. A reconstruction may have been missed, and no other thickness was tried.", "The values leave out spin–orbit coupling.", "The remaining notes are on the crystal's structure and ground state.", "r²SCAN can give a metal moments that are too large, or that the real one lacks, and can choose the wrong order.", "r²SCAN's large moments on V made several metals' volumes over 5% too large in our tests."], "caution": "The crystal's structure or ground state is in some doubt; see the notes after the results.", "values": {"mean_surface_energy_J_per_m2": 1.95, "work_function_eV": [3.64, 4.34], "mean_tensile_surface_stress_averaged_over_directions_N_per_m": 1.3, "outer_atoms_move_out_from_slab_middle_A": [{"V": -0.09}, {"V": -0.21, "Sn": 0.23}], "moment_within_spheres_of_topmost_atoms_μB": [{"V": 2.12}, {"V": 1.72}], "their_moment_within_spheres_in_the_crystal_μB": [{"V": 1.51}, {"V": 1.51}]}, "structure": {"cell": {"a": 5.027}, "sites": [["V", "6c", 0.25, 0, 0.5], ["Sn", "2a", 0, 0, 0]], "relaxed_in": "r²SCAN", "starting_structure": "a measured one from the Crystallography Open Database", "slab": {"atoms": 24, "thickness_A": 15.1, "surface_cell": {"a": 5.03, "b": 5.03, "gamma": 90.2}}}, "ground_state": {"method": "r²SCAN", "program": "dft", "energy_above_hull_meV_per_atom": 0, "magnetic_order": "antiferromagnetic"}, "notes_on_the_results": {"notes": ["Another cut of this face gives 1.94 J/m².", "The remaining notes are on the crystal's structure and ground state.", "In its magnetic order, a distortion strains the crystal by up to 0.3% and shifts atoms by up to 0.04 Å, which is averaged out in the structure that is given.", "Spin–orbit coupling takes the ground state's density of states at the Fermi level from 0.18 to 0.30 per eV per atom."]}, "run_times": {"this_property": ["The learned potential PET-OMat, first guess at the structure, which DFT may not use (8 atoms): 7 s on 4 vCPUs (Intel Xeon).", "The learned potential PET-OMat, screening and relaxations of candidate slabs, 3 runs (at most 96 atoms): from 67 s (1 face) to 1.9 min (8 faces) on 16 vCPUs, summing to 4.4 min.", "r²SCAN relaxation in a fixed cell, 8 runs (spin-polarised, cell with vacuum): from 12 min (24 atoms, 48 k-points, 8 steps) to 1.7 h (64 atoms, 18 k-points, 6 steps) on 16 vCPUs, summing to 6.4 h.", "r²SCAN single point, 13 runs (spin-polarised): from 2.0 min (8 atoms, 1,472 k-points) to 42 min (48 atoms, 44 k-points, cell with vacuum) on 16 vCPUs, summing to 2.4 h.", "r²SCAN single point, 2 runs (64 atoms, 40 k-points, spin-polarised, cell with vacuum): 12 to 25 min each on 32 vCPUs (AMD EPYC).", "Together these used 160 vCPU-hours.", "These runs were for 8 cuts of its faces together."]}}